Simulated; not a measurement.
{"formula": "K4ZnP2S8", "space_group": "P-1", "property": "effective masses", "method": {"name": "r²SCAN+rVV10 without spin–orbit coupling or phonons, as the bare bands' conductivity masses, averaged over each edge's carriers at 300 K", "program": "The DFT code and BoltzTraP2 26.3.1", "known_error": "We have no test on bands as narrow as its holes', whose masses depend strongly on the functional, and whose real carriers often hop as small polarons, while in our tests the electrons' masses of 12 semiconductors were 8% off HSE06's."}, "notes": ["A carrier's mass is the harmonic mean over directions.", "The distance to the next band is the least at one k-point, among the states within 0.1 eV of the edge.", "Coordinates of k are in the reciprocal axes of the conventional cell.", "The remaining notes are on the crystal's structure and ground state.", "The gap in r²SCAN+rVV10 is typically 20 to 30% too narrow, by our tests."], "values": {"electron_mass_mₑ": 1.2, "electron_masses_by_direction_mₑ": {"at 4° from a": 0.84, "at 16° from the normal to the ac plane": 1.2, "at 16° from the normal to the ab plane": 2.7}, "electron_density_of_states_mass_mₑ": 2.0, "effective_density_of_conduction_states_at_300_K_per_cm3": 7e+19, "conduction_bottom_at": "near k = (0.35, −0.27, 0.02)", "distance_to_the_next_conduction_band_eV": 0.66, "hole_mass_mₑ": 5.3, "hole_masses_by_direction_mₑ": {"at 12° from [110]": 3.2, "at 14° from [1−10]": 4.9, "at 5° from the normal to the ab plane": 22}, "hole_density_of_states_mass_mₑ": 5.5, "effective_density_of_valence_states_at_300_K_per_cm3": 3.2e+20, "valence_top_at": "Γ", "distance_to_the_next_valence_band_eV": 0.08}, "structure": {"cell": {"a": 6.414, "b": 6.659, "c": 9.035, "alpha": 89.37, "beta": 80.56, "gamma": 83.52}, "sites": [["K", "2i", 0.2393, 0.7818, 0.531], ["K", "2i", 0.3247, 0.3408, 0.1487], ["Zn", "1a", 0, 0, 0], ["P", "2i", 0.1598, 0.2794, 0.7431], ["S", "2i", 0.1454, 0.8051, 0.2018], ["S", "2i", 0.1896, 0.5518, 0.8292], ["S", "2i", 0.2538, 0.2643, 0.5178], ["S", "2i", 0.3279, 0.0584, 0.858]], "relaxed_in": "r²SCAN+rVV10", "starting_structure": "a calculated one from the Open Quantum Materials Database"}, "ground_state": {"method": "r²SCAN+rVV10", "program": "dft", "energy_above_hull_meV_per_atom": 30, "magnetic_order": "none"}, "run_times": {"this_property": ["r²SCAN+rVV10 single point with band energies, 5 runs (15 atoms, 24 k-points): from 10 s (bands at 291 k-points) to 21 s (bands at 320 k-points) on 16 vCPUs, summing to 72 s.", "r²SCAN+rVV10 single point with band energies (15 atoms, 24 k-points, bands at 2 k-points): 15 s on 4 vCPUs (Intel Xeon).", "BoltzTraP2, band interpolation and Boltzmann transport (15 atoms, 6 bands, 592 irreducible k-points): 7 s on 4 vCPUs (AMD EPYC).", "Together these used 21 vCPU-minutes."]}}